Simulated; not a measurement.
{"formula": "TiSnBi", "space_group": "Fddd", "property": "relaxed structure and formation energy", "method": {"name": "r²SCAN", "program": "dft", "known_error": "On compounds other than oxides and halides in our tests, it missed measured formation enthalpies by 0.06 eV per atom and volumes by 1.6% on average. Its competing phases and elements may have used any of our builds. Put on one zero, their energies agreed within 0.13 meV per atom in nine of ten, but about one magnetic run in fifty ended in another state."}, "notes": ["A learned potential took the relaxation's first steps, and DFT finished it. No distortion of lower symmetry was looked for, except any that an order of spins or orbitals brings, so the crystal may be unstable against one.", "The values with spin–orbit coupling rest on a further run, with no atom moved. All the others leave it out. In our tests on four compounds of Pb, formation energies lay 0.12 eV per atom below measured enthalpies on average without the coupling, and 0.03 below with it.", "The hull is built from a list of measured and predicted phases of these elements, in the same method. Most of those were relaxed by a learned potential and then loosely by DFT, which in a few left the potential's cell as it was.", "In our tests the cohesive energies of 22 transition metals missed by 0.4 eV per atom on average, and a compound carries its elements' errors in proportion.", "Without spin–orbit coupling, which lowers free atoms of Tl, Pb, Bi and Po, the cohesive energy is too high.", "The states at the Fermi level are averaged over about 0.1 eV.", "The formation energy is relative to ω-Ti (lower in r²SCAN than its usual form), grey Sn and rhombohedral Bi.", "r²SCAN puts grey tin, the reference for Sn, about 0.1 eV per atom too far below white tin, the metal (against the real difference in Mehl et al., arXiv:2010.07168). So a metal's formation energy can be about 0.1 eV too high for each Sn atom, as our fit to measured intermetallics also finds, with a wide scatter. That changes its energy above the hull only where elemental Sn is a competing phase."], "values": {"formation_energy_eV_per_atom": -0.164, "energy_above_hull_meV_per_atom": 81, "cohesive_energy_eV_per_atom": 3.57, "band_gap_eV": 0.0, "states_at_fermi_level_per_eV_per_atom": 0.55, "unenhanced_sommerfeld_coefficient_mJ_per_K2_per_mol_of_atoms": 1.29, "density_g_per_cm3": 8.96, "volume_Å3_per_atom": 23.2, "magnetic_order": "none", "formation_energy_with_spin_orbit_eV_per_atom": -0.14, "band_gap_with_spin_orbit_eV": 0.0, "states_at_fermi_level_with_spin_orbit_per_eV_per_atom": 0.55, "dimensions_of_bonding": 3, "is_polar": false, "nearest_neighbours_Å": {"Ti–Ti": 2.87, "Ti–Bi": 2.92, "Ti–Sn": 2.97}, "neighbours": {"Ti": "2 Ti at 2.87 Å, 4 Bi (2 at 2.92 and 2 at 2.99 Å) and 4 Sn (2 at 2.97 and 2 at 2.98 Å)", "Sn": "4 Ti (2 at 2.97 and 2 at 2.98 Å), 3 Sn (2 at 3.28 and 1 at 3.29 Å) and 8 Bi (2 at 3.64, 2 at 3.69 and 4 at 3.70 Å)", "Bi": "4 Ti (2 at 2.92 and 2 at 2.99 Å), 3 Bi (2 at 3.29 and 1 at 3.35 Å) and 8 Sn (2 at 3.64, 2 at 3.69 and 4 at 3.70 Å)"}, "lowest_mixture_of_other_formulas": [{"formula": "Ti6Sn5", "space_group": "P6_3/mmc", "share_of_atoms": 0.458, "formation_energy_eV_per_atom": -0.397, "structure_is_from": "the Materials Project"}, {"formula": "Bi", "share_of_atoms": 0.333}, {"formula": "Ti2Sn3", "space_group": "Cmce", "share_of_atoms": 0.208, "formation_energy_eV_per_atom": -0.303, "structure_is_from": "the Materials Project"}], "energy_above_that_mixture_meV_per_atom": 81}, "structure": {"origin_choice": 2, "cell": {"a": 5.724, "b": 9.948, "c": 19.56}, "sites": [["Ti", "16g", 0.125, 0.125, 0.2518], ["Sn", "16g", 0.125, 0.125, 0.5408], ["Bi", "16f", 0.125, 0.2934, 0.125]], "relaxed_in": "r²SCAN", "before_relaxation": {"source": "a calculated one from the Alexandria database", "space_group": "Fddd", "origin_choice": 2, "cell": {"a": 5.742, "b": 9.977, "c": 19.66}, "sites": [["Ti", "16g", 0.125, 0.125, 0.2516], ["Sn", "16g", 0.125, 0.125, 0.5413], ["Bi", "16f", 0.125, 0.2939, 0.125]]}}, "notes_on_the_results": {"notes": ["Another structure of this formula, one built by analogy in space group Fddd too but with its atoms arranged differently, lies 38 meV per atom below the crystal. That structure has a formation energy of −0.202 eV per atom and 23.1 Å³ per atom, and is listed with 12 atoms in its primitive cell. On its own mesh of k-points, that structure's gap is zero in r²SCAN.", "No lower state came from starting with parallel or opposed spins."]}, "run_times": {"relaxation_and_ground_state": ["The learned potential PET-MAD, first guess at the structure, which DFT may not use (12 atoms): 10 s on 4 vCPUs (Intel Xeon).", "r²SCAN single point, 7 runs (12 atoms): from 12 s (120 k-points, light settings) to 45 s (120 k-points, spin-polarised, light settings) on 4 vCPUs (Intel Xeon), summing to 3.4 min.", "r²SCAN single point, 4 runs: from 11 s (12 atoms, 320 k-points) to 30 s (24 atoms, 60 k-points, spin-polarised, light settings) on 16 vCPUs (Intel Xeon), summing to 83 s.", "r²SCAN relaxation, 2 runs (12 atoms): 15 s (320 k-points, 3 steps) and 21 s (160 k-points, 5 steps) on 16 vCPUs (Intel Xeon).", "r²SCAN single point with band energies (12 atoms, 160 k-points, bands at 147 k-points): 17 s on 16 vCPUs (AMD EPYC).", "r²SCAN single point with density of states (12 atoms, 75 k-points, 600-point k-mesh for the density of states): 26 s on 16 vCPUs (Intel Xeon).", "r²SCAN+SOC single point with density of states (12 atoms, 75 k-points, 600-point k-mesh for the density of states): 53 s on 16 vCPUs (Intel Xeon).", "Together these used 71 vCPU-minutes."]}}